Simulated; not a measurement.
{"formula": "Ni2PtAl", "space_group": "I-4m2", "property": "plasma frequency and Fermi velocity", "method": {"name": "r²SCAN", "program": "The DFT code and BoltzTraP2 26.3.1", "known_error": "In our tests on 28 metals, its plasma frequencies missed the measured ones by 13% in the median and were mostly too high, most of all in the magnets Fe and FeSn, at 1.7 and 2.6 times the measured."}, "notes": ["BoltzTraP2 interpolated the bands from 905 irreducible k-points. The sums over the Fermi surface are at 300 K, without spin–orbit coupling. The plasma frequency is Drude's, unscreened. All electrons are taken to have one mean free path λ, which isn't calculated. Correlations that make electrons heavier are left out.", "These are the figures of the magnetic order that is given, and can change much with that order.", "The remaining notes are on the crystal's structure and ground state.", "r²SCAN can give a metal moments that are too large, or that the real one lacks, and can choose the wrong order."], "values": {"plasma_frequency_eV": 5.23, "rms_fermi_velocity_1e5_m_per_s": 3.18, "resistivity_times_mean_free_path_1e-16_ohm_m2": 9.12, "lowest_plasma_frequency_eV": 4.62, "highest_plasma_frequency_eV": 6.28, "resistivity_times_mean_free_path_along_best_axis_1e-16_ohm_m2": 7.46, "resistivity_times_mean_free_path_along_worst_axis_1e-16_ohm_m2": 10.3, "spin_polarisation_of_current_percent": 50}, "structure": {"cell": {"a": 3.744, "c": 7.078}, "sites": [["Ni", "2a", 0, 0, 0], ["Ni", "2c", 0, 0.5, 0.25], ["Pt", "2b", 0, 0, 0.5], ["Al", "2d", 0, 0.5, 0.75]], "relaxed_in": "r²SCAN", "starting_structure": "a calculated one from the Alexandria database"}, "ground_state": {"method": "r²SCAN", "program": "dft", "energy_above_hull_meV_per_atom": 47, "magnetic_order": "ferromagnetic"}, "notes_on_the_results": {"notes": ["The plasma frequency is 4.62 eV in the ab plane and 6.28 along c, with a root mean square of 5.23.", "The resistivity times λ is 10.3 × 10⁻¹⁶ Ω m² in the ab plane and 7.46 along c, with a harmonic mean of 9.12.", "The mean plasma frequency is 4.52 eV for the majority spin and 2.63 eV for the minority spin, which add in squares. In these sums the two spins have 0.14 and 1.14 states per eV and atom, with root-mean-square velocities of 8.27 and 1.69 × 10⁵ m/s. With one relaxation time, the current's spin polarisation is 50%, in favour of the majority spin.", "The remaining notes are on the crystal's structure and ground state.", "The crystal lies 47 meV per atom above another structure of this formula, one built by analogy with a form of Ni₂PtGa, in space group P4/mmm."]}, "run_times": {"this_property": ["r²SCAN single point with band energies, 5 runs (4 atoms, 4,800 k-points, spin-polarised): from 16 s (bands at 153 k-points) to 32 s (bands at 905 k-points) on 16 vCPUs, summing to 1.7 min.", "BoltzTraP2, band interpolation and Boltzmann transport, 3 runs (4 atoms, 10 bands): from 21 s (153 irreducible k-points) to 30 s (905 irreducible k-points) on 4 vCPUs (Intel Xeon), summing to 74 s.", "Together these used 32 vCPU-minutes."]}}